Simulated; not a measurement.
{"formula": "(H3O)Br·H2O", "space_group": "P2_1/c", "property": "refractive index and optical absorption", "method": {"name": "r²SCAN+rVV10 by independent particles, moved to HSE06's gap, without excitons, local fields, phonons or spin–orbit coupling", "program": "dft", "known_error": "In our tests on three crystals of molecules or rare-gas atoms the refractive index was 6 to 9% too high, partly because their relaxed cells are denser than the measured ones."}, "notes": ["The onsets rest on HSE06's gap, which is too narrow in such crystals, and leave out excitons, which lower a real edge and so take back much of that error, or reverse it. In our two tests, that gap lay 0.3 and 0.4 eV above the measured edge of absorption.", "The remaining notes are on the crystal's structure and ground state.", "In a crystal of molecules, the gap in r²SCAN+rVV10 was typically 35 to 45% narrower than by G₀W₀ in our tests."], "caution": "Some of these results are doubtful; see the notes after them.", "structure": {"cell": {"a": 4.067, "b": 12.213, "c": 6.961, "beta": 101.17}, "sites": [["O", "4e", 0.0895, 0.1198, 0.0368], ["O", "4e", 0.1516, 0.5551, 0.1944], ["H", "4e", 0.0342, 0.5928, 0.3413], ["H", "4e", 0.0823, 0.6419, 0.5795], ["H", "4e", 0.2337, 0.185, 0.0773], ["H", "4e", 0.2365, 0.6018, 0.1006], ["H", "4e", 0.2632, 0.0162, 0.6966], ["Br", "4e", 0.4493, 0.6721, 0.8421]], "relaxed_in": "r²SCAN+rVV10", "starting_structure": "a calculated one from the Materials Project"}, "values": {"refractive_index_at_long_wavelengths": 1.62, "electronic_permittivity": 2.63, "refractive_index_at_589_nm": 1.64, "refractive_index_at_589_nm_by_polarisation": {"along a": 1.63, "along b": 1.64, "perpendicular to the ab plane": 1.65}, "birefringence_at_long_wavelengths": 0.024, "birefringence_at_589_nm": 0.025, "abbe_number": 46, "onset_of_direct_absorption_at_1_per_μm_eV": 5.83, "onset_above_band_gap_eV": 0.1, "onset_of_direct_absorption_at_10_per_μm_eV": 6.66, "direct_absorption_at_589_nm_per_μm": 0, "efficiency_of_an_ideal_solar_cell_0.5_μm_thick_by_direct_absorption_percent": 0.0}, "ground_state": {"method": "r²SCAN+rVV10", "program": "dft", "energy_above_hull_meV_per_atom": 3, "magnetic_order": "none"}, "notes_on_the_results": {"notes": ["Every transition is moved up by 0.78 eV, which makes the least direct gap 5.72 eV, as in HSE06. That is also its band gap.", "The transition across r²SCAN+rVV10's least direct gap, at Γ, is forbidden or nearly so: its Kane energy 2|p|²/m is under 0.01 eV. The first transition at that point whose mean Kane energy is 1 eV or more lies 0.04 eV higher.", "Some polarisation reaches 1 per μm at 5.77 eV, and at 6.30 eV all of them do, a spread of 0.53 eV. The first polarisation lies at 28° from a and the last along b, 90° apart.", "Up to 13 eV, the mean ε₂, smoothed by 0.1 eV, has peaks of 4.1 at 9.0 eV and 4.1 at 11.2 eV.", "Spin–orbit coupling, which is left out, narrows the band gap by 0.07 eV, and may move the onsets by as much."]}, "run_times": {"this_property": ["HSE06 single point with band energies (32 atoms, 20 k-points, bands at 6 k-points): 14 s on 16 vCPUs (AMD EPYC).", "r²SCAN+rVV10 single point with independent-particle optics (32 atoms, 56 k-points, 129 bands, k·p interpolation between the k-points): 25 s on 16 vCPUs (AMD EPYC).", "r²SCAN+rVV10 single point with independent-particle optics (32 atoms, 56 k-points, 1 k-point for the optics, 54 empty bands): 14 s on 16 vCPUs (AMD EPYC).", "Together these used 14 vCPU-minutes."]}}